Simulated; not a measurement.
{"formula": "SrZn2As2", "space_group": "P-3m1", "property": "point defect", "of": {"defect": "Zn on Sr's site"}, "method": {"name": "HSE06 supercell at one k-point, with the atoms held where r²SCAN left them after a search in PBEsol, and corrected for its size", "program": "VASP 6.6.1, with our DFT code for the band gap and the permittivities, our DFT code for the step to the valence-band top, and pydefect 0.10.1 for the correction", "known_error": "This sort of defect wasn't checked systematically, but donors' levels deeper than 0.1 eV were 0.3 eV from measured ones on average, and anion vacancies' 0.5 eV. Any check of this hybrid's levels against measurement, here or in the notes, used r²SCAN's step from the supercell's highest filled level to the valence-band top. None was repeated with the hybrid's own step, which is used here. That step is calculated in our DFT code, and is taken to be the same in VASP."}, "notes": ["Charges from +2 to −2 were calculated, in a supercell of 50 atoms whose images lie 10.3 Å apart. There, at one mean-value k-point, away from Γ, VASP relaxed 20 defect structures with PBEsol, and then, with r²SCAN, the best at each charge that the defect held. A relaxation stops, often at its first step in the second functional, once it is predicted to gain under 4 meV more in the first or 8 meV in the second, and that gain is counted. One that runs out of steps may have up to 50 meV left. The size correction (after Kumagai and Oba) uses a static permittivity of 17 to 20 by axis.", "An electron that might trap itself beside it wasn't sought. Only the nearest neighbours are listed, so longer bonds may be left out."], "caution": "Some of these results are doubtful; see the notes after them.", "structure": {"cell": {"a": 4.214, "c": 7.271}, "sites": [["Sr", "1a", 0, 0, 0], ["Zn", "2d", "1/3", "2/3", 0.3713], ["As", "2d", "1/3", "2/3", 0.7278]], "relaxed_in": "r²SCAN", "starting_structure": "a calculated one from the Materials Project"}, "values": {"host_band_gap_eV": 1.14, "stable_charges": [0, -1, -2], "transition_levels": [{"charges": "0/-1", "above_valence_band_eV": 0.96, "below_conduction_band_eV": 0.18}, {"charges": "-1/-2", "above_valence_band_eV": 1.04, "below_conduction_band_eV": 0.11}]}, "ground_state": {"method": "r²SCAN", "program": "our DFT code", "energy_above_hull_meV_per_atom": 0, "magnetic_order": "none"}, "notes_on_the_results": {"notes": ["VASP then ran HSE06 on three of the defect's structures and on the perfect cell, with the atoms held. Those are the states that were stable in r²SCAN or might become so, and the hybrid hasn't tested any other charge. The valence-band top is the perfect cell's highest level, moved by HSE06's own step from its k-point to the true top, and the gap of 1.1 eV is HSE06's by our DFT code. The step from the perfect cell's highest filled level to the valence-band top is 0.48 eV, by two HSE06 runs in our DFT code on r²SCAN's structures: the perfect supercell at its one k-point, and the crystal's own cell on a k-mesh. Having only one k-point shifts that level, usually downwards through the exact exchange, and counting the step from it cancels that error.", "As the Fermi level rises through the gap, the defect's charge goes from 0 to −1, then −2. (0/−1) lies 0.96 eV above the valence-band top and 0.18 eV below the conduction-band bottom. (−1/−2) lies 1.04 eV above the valence-band top and 0.11 eV below the conduction-band bottom. No positive state was found to be stable in the gap.", "Counting from the valence-band top, the study from r²SCAN's energies, in the same gap, has (0/−2) at 1.00 eV.", "At a charge of 0, it has 3 As at 2.52 to 2.55 Å and 3 Zn at 2.83 to 3.74 Å, where Sr had 6 As at 3.14 Å and 6 Zn at 3.63 Å (of which 3 Zn are now 3.87 to 4.67 Å away and 3 As are now 3.86 to 4.04 Å away), and lies 1.2 Å off the site. At a charge of −1, with one unpaired electron and 46% of the atoms' spin on one Zn, it has 6 As at 3.04 to 3.10 Å and 6 Zn at 3.63 to 3.66 Å, where Sr had 6 As at 3.14 Å and 6 Zn at 3.63 Å. At a charge of −2, it has 6 As at 2.94 to 3.18 Å and 6 Zn at 3.61 Å, where Sr had 6 As at 3.14 Å and 6 Zn at 3.63 Å.", "That near the conduction-band bottom, and at so high a charge, (−1/−2) may not lie in the gap at all, given the error of the correction for the cell's size.", "The charge −1 is stable by only 0.04 eV, which is within this method's error, so it may not be stable at all.", "The remaining notes are on the crystal's structure and ground state.", "Learned potentials relaxed some other structures of this formula and put them higher, and DFT didn't calculate them, so one may still be lower.", "At its size, the gap in r²SCAN is typically 20 to 40% too narrow, by our tests, and can be under half the real one."]}, "run_times": {"this_property": ["Our DFT code, r²SCAN single point (5 atoms, 144 k-points): 5 s on 4 vCPUs (Intel Xeon 6975P-C).", "Our DFT code, HSE06 single point with band energies (5 atoms, 196 k-points, bands at 2 k-points): 94 s on 16 vCPUs (AMD EPYC 7R43).", "Our DFT code, r²SCAN single point with band energies (5 atoms, 196 k-points, bands at 4 k-points): 3 s on 4 vCPUs (Intel Xeon 6975P-C).", "Our DFT code, r²SCAN DFPT Γ-point phonons, permittivity and Born charges with their ground state (5 atoms, 375 k-points, further k-points of its own for the field's response): 43 s on 16 vCPUs (AMD EPYC).", "pydefect, finite-size charge corrections, 22 runs: 2 to 4 s each on 4 vCPUs, summing to 62 s.", "Our DFT code, HSE06 single point of the perfect supercell for the step to the valence-band top (50 atoms, 1 k-point): 20 s on 16 vCPUs (Intel Xeon).", "Our DFT code, HSE06 single point with band edges for the step to the valence-band top (5 atoms, 196 k-points): 10 s on 16 vCPUs (Intel Xeon).", "Its runs, timed or not, include those on the perfect crystal, and the semilocal search for the defect's structures."]}}